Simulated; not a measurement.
{"formula": "CuGa2O(SeO3)3", "space_group": "Pmna", "property": "magnetic ground state among collinear orders", "method": {"name": "r²SCAN+U (U = 3 eV on Cu)", "program": "dft", "known_error": "It can choose the wrong order, or give one to a crystal that really has none, and on three antiferromagnets of divalent Cu in our tests, r²SCAN with a U made the strongest coupling 1.3 to 1.9 times the measured one. Its competing phases and elements may have used any of our builds. Put on one zero, their energies agreed within 0.13 meV per atom in nine of ten, but about one magnetic run in fifty ended in another state."}, "notes": ["The moments are spins alone, and a site's is that within a sphere whose radius is about 0.4 of its atom's shortest bond.", "A label such as O1 counts that element's sites, in the structure's order.", "In our tests on ten oxides and oxychlorides of divalent Cu, the gap in r²SCAN with a U missed measured ones by 0.4 eV on average, and was from 1.0 too narrow to 0.4 too wide."], "caution": "Some of these results are doubtful; see the notes after them.", "values": {"magnetic_order": "antiferromagnetic", "kind_of_order_is_decided_in_this_method": false, "net_moment_μB_per_formula_unit": 0.0, "site_moments_μB": {"Cu": [0.72, -0.72], "O1": [0.07, -0.07], "O7": [0.05, -0.05]}, "list_of_orders": [{"order": "the ground state's order (spins opposed in none of the Cu–Cu pairs at 3.30 Å, all at 7.32 Å and all at 9.22 Å)", "energy_meV_per_magnetic_atom": -0.1}, {"order": "spins opposed in none of the Cu–Cu pairs at 3.30 Å, all at 7.32 Å and none at 9.22 Å", "energy_meV_per_magnetic_atom": -0.1}, {"order": "spins opposed in none of the Cu–Cu pairs at 3.30 Å, half at 7.32 Å and half at 9.22 Å", "energy_meV_per_magnetic_atom": -0.1}, {"order": "spins opposed in none of the Cu–Cu pairs at 3.30 Å, none at 7.32 Å and all at 9.22 Å", "energy_meV_per_magnetic_atom": 0.0}, {"order": "parallel spins", "energy_meV_per_magnetic_atom": 0}, {"order": "spins opposed in all of the Cu–Cu pairs at 3.30 Å, none at 7.32 Å and all at 9.22 Å", "energy_meV_per_magnetic_atom": 2.1}]}, "structure": {"cell": {"a": 6.598, "b": 9.751, "c": 13.107}, "sites": [["Cu", "4g", 0.25, 0.1676, 0.25], ["Ga", "4g", 0.25, 0.7213, 0.25], ["Ga", "4h", 0, 0.5061, 0.1241], ["Se", "4h", 0, 0.0514, 0.6207], ["Se", "4h", 0, 0.1955, 0.0313], ["Se", "4h", 0, 0.4231, 0.3678], ["O", "4h", 0, 0.0479, 0.2705], ["O", "4h", 0, 0.3339, 0.7967], ["O", "4h", 0, 0.3683, 0.2417], ["O", "4h", 0, 0.3757, 0.0155], ["O", "8i", 0.1979, 0.4641, 0.6318], ["O", "8i", 0.2013, 0.156, 0.6411], ["O", "8i", 0.2076, 0.1777, 0.106]], "relaxed_in": "r²SCAN+U (U = 3 eV on Cu)", "starting_structure": "a calculated one from the Materials Project"}, "ground_state": {"method": "r²SCAN+U", "program": "dft", "energy_above_hull_meV_per_atom": 10}, "notes_on_the_results": {"notes": ["By their coarse meshes of k-points, the list's energies can be several meV off.", "The magnetic order is undecided, since the lowest states are too close to rank with confidence. One of them has a net moment of 1.0 μB per formula unit, and the values are for another. Spins are parallel out to 6.60 Å, and opposed in all of the Cu–Cu pairs at 7.32 Å and in all at 8.03 Å. The spins form alternating (001) layers, 6.6 Å apart.", "This is the lowest state found from 17 collinear starts. The list's distances and energies, per Cu, are from rougher runs with fewer k-points, on the structure relaxed from parallel spins. With the full k-points, and relaxed only where that promised a gain, this state lies 0.1 meV per Cu below parallel spins. Relaxing this order promised next to no gain, so its structure is the one to which the parallel start relaxed. The gap depends on the order: in r²SCAN+U and on the same k-points, another state, with a net moment of 1.0 μB per formula unit, has a gap that is 0.06 eV narrower. In the rougher runs, an opposed order at +2.1 meV per Cu has a gap in r²SCAN+U that is 0.12 eV wider than parallel spins'. The list leaves out further states, from +1.0 up.", "The electrons with a U may settle in several states, and this is the lowest that a search found in this cell."]}}